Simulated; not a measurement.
{"formula": "HfZrZn2Ga", "space_group": "Amm2", "property": "plasma frequency and Fermi velocity", "method": {"name": "r²SCAN", "program": "The DFT code and BoltzTraP2 26.3.1", "known_error": "In our tests on 28 metals, its plasma frequencies missed the measured ones by 13% in the median and were mostly too high, most of all in the magnets Fe and FeSn, at 1.7 and 2.6 times the measured."}, "notes": ["BoltzTraP2 interpolated the bands from 946 irreducible k-points. The sums over the Fermi surface are at 300 K, without spin–orbit coupling. The plasma frequency is Drude's, unscreened. All electrons are taken to have one mean free path λ, which isn't calculated. Correlations that make electrons heavier are left out."], "values": {"plasma_frequency_eV": 3.38, "rms_fermi_velocity_1e5_m_per_s": 4.31, "resistivity_times_mean_free_path_1e-16_ohm_m2": 19.5, "lowest_plasma_frequency_eV": 3.11, "highest_plasma_frequency_eV": 3.85, "resistivity_times_mean_free_path_along_best_axis_1e-16_ohm_m2": 15.1, "resistivity_times_mean_free_path_along_worst_axis_1e-16_ohm_m2": 23.0}, "structure": {"cell": {"a": 3.13, "b": 4.206, "c": 13.139}, "sites": [["Hf", "2a", 0, 0, 0], ["Zr", "2a", 0, 0, 0.2331], ["Zn", "2b", 0.5, 0, 0.4177], ["Zn", "2b", 0.5, 0, 0.8182], ["Ga", "2b", 0.5, 0, 0.616]], "relaxed_in": "r²SCAN", "starting_structure": "a calculated one from the Open Quantum Materials Database"}, "ground_state": {"method": "r²SCAN", "program": "dft", "energy_above_hull_meV_per_atom": 72, "magnetic_order": "none"}, "notes_on_the_results": {"notes": ["The plasma frequency is 3.85 eV along a, 3.13 along c and 3.11 along b, with a root mean square of 3.38. On their own k-mesh, these sums have 0.41 states per eV and atom at the Fermi level.", "The resistivity times λ is 15.1 × 10⁻¹⁶ Ω m² along a, 22.8 along c and 23.0 along b, with a harmonic mean of 19.5."]}, "run_times": {"this_property": ["r²SCAN single point with band energies, 4 runs (5 atoms, 576 k-points): from 22 s (bands at 399 k-points) to 34 s (bands at 320 k-points) on 4 vCPUs (AMD EPYC), summing to 1.9 min.", "r²SCAN single point with band energies (5 atoms, 576 k-points, bands at 946 k-points): 21 s on 16 vCPUs (AMD EPYC).", "BoltzTraP2, band interpolation and Boltzmann transport, 3 runs (5 atoms, 4 bands): from 4 s (156 irreducible k-points) to 8 s (946 irreducible k-points) on 4 vCPUs (AMD EPYC), summing to 17 s.", "Together these used 14 vCPU-minutes."]}}